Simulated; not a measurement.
{"formula": "Sr2CaUAs4", "space_group": "P2/m", "property": "electric field gradients and quadrupole couplings", "method": {"name": "r²SCAN+rVV10", "program": "dft", "known_error": "In our tests on 74 crystals, none a known magnet or with a U, 83 quadrupole couplings lay typically 10% from the measured ones, but small ones can be far off, and in four salts with nearly degenerate d orbitals Fe's Mössbauer splittings were mostly 1.6 to 3 times too large."}, "notes": ["The gradients are for atoms at rest. Vzz is the tensor's principal value of largest size. A coupling is the size of eQVzz/h, for the isotope's tabulated quadrupole moment Q (Stone, IAEA, INDC(NDS)-0833, 2021). A site's number counts its element's sites in the structure's order.", "Spin–orbit coupling is left out, which can move the gradients at and beside U. In our tests it moved some heavy elements' by next to nothing, and Bi's in Bi₂Se₃ by over half.", "The gradients are those of the magnetic state, whose order, uneven filling of the orbitals or slight distortion can give a site a gradient or an asymmetry that the structure's symmetry forbids. Where it makes a site's atoms differ, the largest is given. An NQR line leaves out the hyperfine field of that order, which would split it.", "The remaining notes are on the crystal's structure and ground state.", "A partly filled 5f shell has several states in r²SCAN, and a calculation can end in one that is up to 0.1 eV per atom above the lowest, with another gap and another ranking of the magnetic orders. In our tests, r²SCAN's volumes for metals with moments on uranium ran from 4% too small to 7% too large.", "DFT can miss strong correlation in the 5f bands of uranium, so the real states at the Fermi level may be quite different.", "r²SCAN+rVV10 can give a metal moments that are too large, or that the real one lacks, and can choose the wrong order."], "caution": "Some of these results are doubtful; see the notes after them.", "values": {"sites": {"Sr1": {"Vzz_1e21_V_per_m2": -1.9, "asymmetry": 0.44, "isotope": "87Sr", "quadrupole_coupling_size_MHz": 14.0, "highest_NQR_line_MHz": 2.29}, "Sr2": {"Vzz_1e21_V_per_m2": 3.03, "asymmetry": 0.85, "isotope": "87Sr", "quadrupole_coupling_size_MHz": 22.4, "highest_NQR_line_MHz": 3.5}, "Ca": {"Vzz_1e21_V_per_m2": 0.96, "asymmetry": 0.58, "isotope": "43Ca", "quadrupole_coupling_size_MHz": 0.945, "highest_NQR_line_MHz": 0.195}, "U": {"Vzz_1e21_V_per_m2": null}, "As1": {"Vzz_1e21_V_per_m2": 3.25, "asymmetry": 0.39, "Vzz_axis": "at 87° to its shortest bond (to U)", "isotope": "75As", "quadrupole_coupling_size_MHz": 24.5, "highest_NQR_line_MHz": 12.5}, "As2": {"Vzz_1e21_V_per_m2": 3.12, "asymmetry": 0.57, "Vzz_axis": "at 50° to its shortest bond (to U)", "isotope": "75As", "quadrupole_coupling_size_MHz": 23.5, "highest_NQR_line_MHz": 12.4}}}, "structure": {"cell": {"a": 7.292, "b": 4.318, "c": 7.428, "beta": 109.48}, "sites": [["Sr", "1a", 0, 0, 0], ["Sr", "1e", 0.5, 0.5, 0], ["Ca", "1f", 0, 0.5, 0.5], ["U", "1g", 0.5, 0, 0.5], ["As", "2m", 0.2646, 0, 0.7187], ["As", "2n", 0.2791, 0.5, 0.2868]], "relaxed_in": "r²SCAN+rVV10", "starting_structure": "a calculated one from the Alexandria database"}, "ground_state": {"method": "r²SCAN+rVV10", "program": "dft", "energy_above_hull_meV_per_atom": 91, "magnetic_order": "antiferromagnetic"}, "notes_on_the_results": {"notes": ["In 10²¹ V/m², Vzz comes out as +15.8 (asymmetry 0.10) at U. That isn't given as a value, since the f shell may be partly filled, and this calculation can't be relied on for which of its orbitals are filled.", "By Löwdin's projections, As1's p orbital along the axis of Vzz holds 1.28 electrons, and the two across it 1.29 each on average; As2's p orbital along the axis of Vzz holds 1.24 electrons, and the two across it 1.28 each on average. These counts move charge from anions to cations, so they compare only between sites with like neighbours, and to about 0.03 electron. In our tests an imbalance of under 0.2 electron followed the gradient poorly.", "At Sr1, Sr2 and Ca, a coarser mesh of k-points may change the gradient by up to a quarter, or by 0.04 × 10²¹ V/m² where it is small.", "Where the asymmetry is near 1, Vzz's sign and axis say little.", "The remaining notes are on the crystal's structure and ground state.", "The ground state's moments on uranium are the spins alone, without the orbital moments that spin–orbit coupling brings. The real moments on uranium, and their order, may be quite different, and in many such metals they vanish.", "Spin–orbit coupling takes the ground state's largest spin moment from 0.79 to 0.42 μB."]}, "run_times": {"this_property": ["r²SCAN+rVV10 single point with electric field gradients, 2 runs (16 atoms, spin-polarised): 2.4 min (448 k-points) and 4.5 min (216 k-points) on 16 vCPUs.", "r²SCAN+rVV10 single point (16 atoms, 216 k-points, spin-polarised): 4.8 min on 16 vCPUs (Intel Xeon).", "Together these used 3.1 vCPU-hours."]}}